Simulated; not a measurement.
{"formula": "C24H30F8N2O6", "space_group": "P-1", "property": "Bader charges", "method": {"name": "r²SCAN+rVV10, with Bader's analysis of the density", "program": "our DFT code", "known_error": "In our tests on over 100 crystals, our DFT code's and VASP's mean charges of an element differed by 0.01 e in the median, and by about 0.3 e at most, in perchlorates, where our DFT code's match a calculation with all the electrons."}, "notes": ["Sites are numbered by element in the order of the structure's list, and are given only where an element's atoms differ by 0.05 e or more.", "A Bader charge is not an oxidation state: in a salt it's usually smaller, and in an alloy it also counts how the atoms share the space.", "Our own script averages the atoms' charges, and gives any maximum of the density on a bond between two like atoms of a non-metal or metalloid to those atoms.", "The remaining notes are on the crystal's structure and ground state.", "In a crystal of molecules, the gap in r²SCAN+rVV10 was typically 35 to 45% narrower than by G₀W₀ in our tests."], "caution": "The crystal's structure or ground state is in some doubt; see the notes after the results.", "values": {"mean_charges_e": {"C": 0.49, "H": 0.1, "O": -1.13, "N": -1.26, "F": -0.69}, "charges_of_unlike_sites_e": {"C1": 0.52, "C2": 0.52, "C3": 0.52, "C4": 0.06, "C5": 0.54, "C6": 0.5, "C7": 0.54, "C8": 0.52, "C9": 0.54, "C10": 0.55, "C11": 0.61, "C12": 0.5, "H1": 0.03, "H2": 0.03, "H3": 0.03, "H4": 0.01, "H5": 0.02, "H6": 0.04, "H7": 0.14, "H8": 0.03, "H9": 0.04, "H10": 0.03, "H11": 0.03, "H12": 0.03, "H13": 0.48, "H14": 0.04, "H15": 0.48}, "mean_basin_volumes_Å3": {"C": 8.0, "H": 6.1, "O": 13.0, "N": 16.3, "F": 15.4}}, "structure": {"cell": {"a": 8.779, "b": 9.552, "c": 9.578, "alpha": 117.36, "beta": 104.53, "gamma": 102.81}, "sites": [["C", "2i", 0.0263, 0.3, 0.2829], ["C", "2i", 0.0596, 0.4796, 0.3274], ["C", "2i", 0.1454, 0.0922, 0.2076], ["C", "2i", 0.2183, 0.3545, 0.9354], ["C", "2i", 0.2387, 0.2291, 0.8011], ["C", "2i", 0.2938, 0.0588, 0.1692], ["C", "2i", 0.2823, 0.5184, 0.9699], ["C", "2i", 0.2683, 0.7594, 0.5126], ["C", "2i", 0.3177, 0.2641, 0.7064], ["C", "2i", 0.3617, 0.5557, 0.8767], ["C", "2i", 0.3837, 0.4298, 0.7409], ["C", "2i", 0.4153, 0.8768, 0.6859], ["H", "2i", -0.052, 0.5093, 0.3404], ["H", "2i", 0.0258, -0.0156, 0.104], ["H", "2i", 0.0361, 0.2955, 0.3973], ["H", "2i", 0.1042, 0.7861, 0.8162], ["H", "2i", 0.0792, 0.4913, 0.2237], ["H", "2i", 0.1538, 0.1001, 0.3274], ["H", "2i", 0.1653, 0.3273, 0.0149], ["H", "2i", 0.1678, 0.8104, 0.5096], ["H", "2i", 0.2799, 0.9295, 0.1376], ["H", "2i", 0.2967, 0.0662, 0.0586], ["H", "2i", 0.3103, 0.7532, 0.4118], ["H", "2i", 0.3765, 0.8791, 0.787], ["H", "2i", 0.461, 0.3678, 0.5443], ["H", "2i", 0.4587, 1.0068, 0.7133], ["H", "2i", 0.4928, 0.5804, 0.6672], ["O", "2i", 0.1488, 0.2478, 0.2237], ["O", "2i", 0.2065, 0.5943, 0.4838], ["O", "2i", 0.4487, 0.1813, 0.3166], ["N", "2i", 0.4713, 0.4663, 0.656], ["F", "2i", 0.1838, 0.0672, 0.7621], ["F", "2i", 0.2694, 0.6483, 0.0999], ["F", "2i", 0.3375, 0.1372, 0.5795], ["F", "2i", 0.4239, 0.7188, 0.9189]], "relaxed_in": "r²SCAN+rVV10", "starting_structure": "a measured one from the Crystallography Open Database"}, "ground_state": {"method": "r²SCAN+rVV10", "program": "our DFT code", "energy_above_hull_meV_per_atom": 324, "magnetic_order": "none"}, "notes_on_the_results": {"notes": ["The basins leave out 4% of the cell, where the density is under 0.001 electrons per bohr³.", "The remaining notes are on the crystal's structure and ground state.", "The crystal's relaxation moved far from the starting structure.", "Its volume ends 9% smaller than in the measured structure from which it began. The calculation leaves out thermal and zero-point expansion."]}, "run_times": {"this_property": ["Our DFT code, r²SCAN+rVV10 single point with Bader charges (70 atoms, 64 k-points): 62 s on 16 vCPUs (Intel Xeon)."]}}